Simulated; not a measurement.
{"material": "A free film of monoclinic (P2₁/c) HfO2 with (001) faces, 6 layers of cations thick, in a 2×1 cell, at its crystal's own lattice, bare, doped with 1 × (2 N for O and 1 O vacancy) in the cell", "series": ["A free film of HfO2, 6 layers of cations thick, with 4 in each, at its crystal's own lattice, doped with 1 × (2 N for O and 1 O vacancy) in the cell. What changes is the phase and its face.", "A free film of monoclinic (P2₁/c) HfO2 with (001) faces, 6 layers of cations thick, in a 2×1 cell, at its crystal's own lattice, bare, doped with 1 × (a dopant's neutral group) in the cell. What changes is the dopant.", "A free film of a compound in the phase monoclinic (P2₁/c) with (001) faces, 6 layers of cations thick, in a 2×1 cell, at its crystal's own lattice, bare, doped with 1 × (2 N for O and 1 O vacancy) in the cell. What changes is the compound."], "method": "Plane-wave PAW DFT in VASP 6.6.1, with static nuclei and a 600 eV cutoff, on a neutral periodic film of Hf24O45N2 with 14 Å of vacuum and a dipole correction. It was cut from the crystal's r²SCAN+rVV10 structure (indexed on a cell of 5.087, 5.183 and 5.249 Å at 90.0°, 99.3° and 90.0°), with a face of 10.174 × 5.183 Å at 90.0°. Energies are on a 1×2 k-mesh that is shifted off Γ. Levels are on a 1×2 one with Γ, which can miss a band's edge, and so are HSE06's energies, as differences from r²SCAN+rVV10's. One-shot HSE06 is HSE06's energy and levels on r²SCAN+rVV10's orbitals, without self-consistency. There is no vibrational energy, substrate or electrode. The cell has 24 cation sites, 4 in each layer, so the dopants aren't dilute. At each depth the learned potential PET-MAD, with an electrostatic term of ours, searched their sites and surroundings, from the undoped film's r²SCAN+rVV10 structure. The dopants stay in the named layers of cations, or for an anion beside them, and anything that only balances their charge may lie about a layer further. The middle is only 2 layers under a face's, so it isn't the bulk. It is both central layers, which dopants may share, so the sign of the vacuum's step there can depend on which the search took. r²SCAN+rVV10 relaxed the lowest few, with every atom free and steps from PET-MAD, and the other functionals' values are single points on the lowest that keeps the phase, or failing that the lowest. For the solution energy the undoped film takes up 2 NH3 and gives off 3 H2O, with molecules as free ones at 0 K. By our own mark, a doped film keeps its phase if the bonds of the half of its cations that lie furthest from the dopants are, as vectors, within 0.16 Å of the undoped film's on average.", "known_errors": ["r²SCAN+rVV10's segregation energies, against 4 estimated from annealed surfaces (Y in ZrO2 and Al2O3, Ca in MgO and Mg in Al2O3): 143% off on average (our mark is 50%), and 3 are too large in size; 4 of 4 have the right sign. This missed our marks. Their trends across dopants, and the solution energies, are unchecked.", "The crystals' ionisation energies in HSE06, one-shot or self-consistent, against 9 from photoemission on oxides and GaN: 7% off on average (our mark is 10%), and 3 are too large in size; the changes between them are 71% off (mark 50%), and 24 of 27 go the right way. This missed our marks.", "A search with twice the effort, from another seed, found a lower form, by over 0.05 eV a cell, in 3 of 35 of the dopants' depths that keep their phase. The largest gain was 1.05 eV a cell, or 70% of their mean solution energy.", "In PBEsol, Quantum ESPRESSO's energies for each area differ from VASP's by 1.1% on average, in 82 of our bare films.", "On average over the 348 of our bare HfO2 films that had both, one-shot HSE06 differs from self-consistent HSE06 by 0.3% in the energy for each area, +0.05 eV (+0.6%) in the ionisation energy and +0.13 eV (+2.5%) in the gap.", "Another code, our DFT code, with its own PAW files, puts the polar, antipolar and tetragonal crystals' r²SCAN+rVV10 energies over the monoclinic's within 2.1 meV per cation of VASP's, and within 3.5%.", "A dopant's own empty level may be further off. One-shot gaps are wider than self-consistent ones by 10% in TiO2, 32% in CeO2, and within 5% of them in our other compounds that had both.", "A doped film often has several nearly tied forms, and which is lowest can change the vacuum's step by 1 eV, or as much as its whole size."], "doubts": ["Some of these results are doubtful; see the notes after them."], "thickness_at_the_crystal's_density_nm": 1.55, "segregation_energy_eV_per_N": {"about": "The film's energy with the dopants there, over that with them in its middle.", "in the top layer": {"r²SCAN+rVV10": -0.746, "r²SCAN": -0.668, "PBEsol": -0.734, "LDA": -0.905, "one-shot HSE06": -0.641, "methods_agree_on_the_sign": "yes"}, "in the second layer": {"r²SCAN+rVV10": -0.36, "r²SCAN": -0.334, "PBEsol": -0.332, "LDA": -0.409, "one-shot HSE06": -0.356, "methods_agree_on_the_sign": "yes"}}, "about_the_edges": "Against the vacuum beside each face. The film's own edges are its last filled and first empty levels, wherever in the film they lie.", "the_undoped_film's_own_edges_eV": {"r²SCAN+rVV10": {"top": {"ionisation_energy": 7.4, "electron_affinity": 3.22}, "bottom": {"ionisation_energy": 7.4, "electron_affinity": 3.22}, "gap": 4.18}, "one-shot HSE06": {"top": {"ionisation_energy": 8.17, "electron_affinity": 2.78}, "bottom": {"ionisation_energy": 8.17, "electron_affinity": 2.78}, "gap": 5.39}}, "about_the_sites": "Coordinations are Hoppe's effective ones, with their weighted bond lengths, and charges are Bader's. A vacancy's place is the undoped film's O site that is left over when the others are paired with the doped film's anions. Those often move so that two or more sites share the vacancy, and another of them, a few Å away, could then as well have been given.", "with_the_dopants": {"in the top layer": {"search": "PET-MAD relaxed 810 starts, of which 0 left the phase, and r²SCAN+rVV10 relaxed 5. Of PET-MAD's starts, 3 came from the forms that like dopants or hosts take. The others ended +0.00, +0.10, +0.20 and +0.31 eV from this one.", "r²SCAN+rVV10_change_in_the_bonds_far_from_them_A": 0.02, "that_change_in_each_layer_from_the_top_A": [0.64, 0.18, 0.07, 0.03, 0.02, 0.01], "solution_energy_eV_per_N": {"r²SCAN+rVV10": 2.691, "r²SCAN": 2.697, "PBEsol": 2.316, "LDA": 2.394, "one-shot HSE06": 2.465, "methods_agree_on_the_sign": "yes"}, "change_from_the_undoped_film_in_the_top's_vacuum_over_the_bottom's_eV": {"r²SCAN+rVV10": -0.08, "r²SCAN": -0.08, "PBEsol": -0.09, "LDA": -0.09}, "the_film's_own_edges_eV": {"r²SCAN+rVV10": {"top": {"ionisation_energy": 6.98, "electron_affinity": 3.13}, "bottom": {"ionisation_energy": 7.06, "electron_affinity": 3.21}, "gap": 3.85}, "one-shot HSE06": {"top": {"ionisation_energy": 7.58, "electron_affinity": 2.69}, "bottom": {"ionisation_energy": 7.66, "electron_affinity": 2.77}, "gap": 4.89}}, "r²SCAN+rVV10_sites": [{"what": "N", "depth_under_the_top_layer_A": 0.83, "as": "1 N on 4 cations at 2.16 Å, -1.71 e"}, {"what": "N", "depth_under_the_top_layer_A": 1.19, "distances_to_those_before_A": [5.15], "as": "1 N on 4 cations at 2.12 Å, -1.69 e"}, {"what": "O vacancy", "depth_under_the_top_layer_A": -1.29, "distances_to_those_before_A": [3.31, 5.61]}]}, "in the second layer": {"search": "PET-MAD relaxed 831 starts, of which 2 left the phase, and r²SCAN+rVV10 relaxed 4. Of PET-MAD's starts, 5 came from the forms that like dopants or hosts take. The others ended +0.68, +0.71 and +0.82 eV from this one.", "r²SCAN+rVV10_change_in_the_bonds_far_from_them_A": 0.03, "that_change_in_each_layer_from_the_top_A": [0.67, 0.28, 0.1, 0.05, 0.03, 0.02], "solution_energy_eV_per_N": {"r²SCAN+rVV10": 3.078, "r²SCAN": 3.031, "PBEsol": 2.719, "LDA": 2.89, "one-shot HSE06": 2.75, "methods_agree_on_the_sign": "yes"}, "change_from_the_undoped_film_in_the_top's_vacuum_over_the_bottom's_eV": {"r²SCAN": -0.66, "PBEsol": -0.61, "LDA": -0.6}, "the_film's_own_edges_eV": {"r²SCAN+rVV10": {"top": {"ionisation_energy": 6.51, "electron_affinity": 2.74}, "bottom": {"ionisation_energy": 7.16, "electron_affinity": 3.39}, "gap": 3.77}, "one-shot HSE06": {"top": {"ionisation_energy": 7.05, "electron_affinity": 2.45}, "bottom": {"ionisation_energy": 7.71, "electron_affinity": 3.1}, "gap": 4.61}}, "r²SCAN+rVV10_sites": [{"what": "N", "depth_under_the_top_layer_A": 1.65, "as": "1 N on 3 cations at 2.04 Å, -1.64 e"}, {"what": "N", "depth_under_the_top_layer_A": 3.1, "distances_to_those_before_A": [5.63], "as": "1 N on 3 cations at 2.02 Å, -1.58 e"}, {"what": "O vacancy", "depth_under_the_top_layer_A": -1.13, "distances_to_those_before_A": [4.19, 5.1]}]}, "in the middle": {"search": "PET-MAD relaxed 875 starts, of which 49 left the phase, and r²SCAN+rVV10 relaxed 4. Of PET-MAD's starts, 4 came from the forms that like dopants or hosts take. The others ended +0.00, +0.22 and +0.27 eV from this one.", "r²SCAN+rVV10_change_in_the_bonds_far_from_them_A": 0.04, "that_change_in_each_layer_from_the_top_A": [0.05, 0.09, 0.31, 0.19, 0.05, 0.02], "solution_energy_eV_per_N": {"r²SCAN+rVV10": 3.438, "r²SCAN": 3.365, "PBEsol": 3.051, "LDA": 3.299, "one-shot HSE06": 3.106, "methods_agree_on_the_sign": "yes"}, "change_from_the_undoped_film_in_the_top's_vacuum_over_the_bottom's_eV": {"PBEsol": -0.12, "LDA": -0.12}, "the_film's_own_edges_eV": {"r²SCAN+rVV10": {"top": {"ionisation_energy": 7.07, "electron_affinity": 3.63}, "bottom": {"ionisation_energy": 7.22, "electron_affinity": 3.78}, "gap": 3.44}, "one-shot HSE06": {"top": {"ionisation_energy": 7.67, "electron_affinity": 3.21}, "bottom": {"ionisation_energy": 7.82, "electron_affinity": 3.36}, "gap": 4.46}}, "r²SCAN+rVV10_sites": [{"what": "N", "depth_under_the_top_layer_A": 6.41, "as": "1 N on 4 cations at 2.13 Å, -1.65 e"}, {"what": "O vacancy", "depth_under_the_top_layer_A": 5.8, "distances_to_those_before_A": [4.04]}, {"what": "N", "depth_under_the_top_layer_A": 6.59, "distances_to_those_before_A": [5.44, 2.24], "as": "1 N on 4 cations at 2.16 Å, -1.74 e"}]}}, "r²SCAN+rVV10_structure_with_the_dopants_in_the_top_layer": {"cell_A": [[10.174, 0.0, 0.0], [0.0, 5.183, 0.0], [0.0, 0.0, 29.3]], "fractional_positions": {"O": "0.2034 0.7048 0.7613; 0.4592 0.1794 0.7441; 0.0232 0.1677 0.7423; 0.9140 0.6534 0.7090; 0.4282 0.6914 0.6998; 0.2377 0.2640 0.6820; 0.6778 0.7236 0.6694; 0.9982 0.3031 0.6540; 0.4927 0.2923 0.6492; 0.9426 0.8539 0.6243; 0.4568 0.8122 0.6109; 0.7726 0.2514 0.5910; 0.2768 0.2643 0.5899; 0.7303 0.7354 0.5823; 0.2249 0.7491 0.5810; 0.0460 0.1686 0.5610; 0.5484 0.1664 0.5599; 0.9940 0.6660 0.5275; 0.4976 0.6680 0.5234; 0.8172 0.2359 0.5028; 0.3168 0.2381 0.5014; 0.7695 0.7527 0.4933; 0.2692 0.7506 0.4925; 0.0882 0.3250 0.4718; 0.5898 0.3228 0.4709; 0.0382 0.8239 0.4360; 0.5393 0.8222 0.4346; 0.8572 0.2581 0.4142; 0.3574 0.2555 0.4132; 0.8115 0.7434 0.4028; 0.3113 0.7433 0.4024; 0.1281 0.1756 0.3834; 0.6291 0.1740 0.3829; 0.0816 0.6730 0.3446; 0.5817 0.6721 0.3441; 0.8911 0.2286 0.3266; 0.3912 0.2297 0.3261; 0.8549 0.7431 0.3094; 0.3551 0.7438 0.3090; 0.1582 0.2956 0.2955; 0.6585 0.2957 0.2953; 0.1249 0.8016 0.2509; 0.6255 0.8015 0.2508; 0.8995 0.2887 0.2391; 0.3991 0.2890 0.2387", "Hf": "0.3044 0.9519 0.7241; 0.0972 0.5027 0.7176; 0.5676 0.4129 0.7072; 0.9043 0.0290 0.6962; 0.8273 0.5257 0.6405; 0.3315 0.5520 0.6385; 0.6238 0.0197 0.6253; 0.1324 0.0469 0.6242; 0.8795 0.9597 0.5509; 0.3834 0.9539 0.5486; 0.6630 0.4518 0.5351; 0.1639 0.4554 0.5349; 0.9221 0.5391 0.4612; 0.4233 0.5376 0.4598; 0.2058 0.0406 0.4462; 0.7060 0.0385 0.4461; 0.9665 0.9525 0.3709; 0.4668 0.9525 0.3702; 0.7465 0.4536 0.3573; 0.2465 0.4532 0.3571; 0.0101 0.5304 0.2785; 0.5103 0.5300 0.2782; 0.7792 0.0422 0.2700; 0.2790 0.0429 0.2698", "N": "0.7355 0.2237 0.6830; 0.1849 0.7726 0.6708"}}, "notes_on_the_results": {"doubts": ["With the dopants in the second layer, the O vacancy has ended at or partly at the top face, so the values there include its own segregation."]}, "run_times": ["a crystal's r²SCAN+rVV10 relaxation in VASP, with steps from PET-MAD (12 atoms): 473 s on 16 vCPUs (AMD EPYC).", "a search of the faces with the learned potential PET-MAD, 4 runs (36 to 72 atoms): 132 to 349 s each on 16 vCPUs (AMD EPYC, Intel Xeon).", "a film's r²SCAN+rVV10 relaxation in VASP, with steps from PET-MAD, 17 runs (36 to 72 atoms): 607 to 1,350 s each on 16 vCPUs (AMD EPYC, Intel Xeon).", "a search of the dopants' sites with the learned potential PET-MAD, 12 runs (71 atoms): 200 to 417 s each on 32 vCPUs (AMD EPYC, Intel Xeon).", "a search of the dopants' sites with the learned potential PET-MAD, 7 runs (71 atoms): 16 to 81 s each on 8 vCPUs (AMD EPYC, Intel Xeon).", "a film's single points in VASP, in r²SCAN+rVV10, r²SCAN, PBEsol and the LDA, with Bader's charges by critic2, 4 runs (71 to 72 atoms): 1,451 to 14,187 s each on 16 vCPUs (AMD EPYC, Intel Xeon).", "a film's one-shot HSE06 single point in VASP, after one in r²SCAN+rVV10, 4 runs (71 to 72 atoms): 901 to 1,115 s each on 16 vCPUs (AMD EPYC, Intel Xeon).", "a crystal's single points in VASP, in r²SCAN+rVV10, r²SCAN, PBEsol and the LDA, with Bader's charges by critic2 (24 atoms): 471 s on 8 vCPUs (AMD EPYC).", "a crystal's one-shot HSE06 single point in VASP, after one in r²SCAN+rVV10 (24 atoms): 163 s on 16 vCPUs (AMD EPYC).", "a molecule's r²SCAN+rVV10 relaxation in VASP, and its single points in the other functionals, 2 runs (3 to 4 atoms): 344 to 457 s each on 16 vCPUs (AMD EPYC, Intel Xeon)."]}